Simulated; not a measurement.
{"film": "Ni2Si", "face": "δ-Ni₂Si(100)", "precursor": "NiCl2", "co_reactants": ["SiH4"], "about": "A calculated cycle of thermal atomic layer deposition (ALD), in growth on one face of the film itself, so it says nothing of nucleation on another material. Its values are calculated, and use a measurement only where they say so. The precursor and the process may never have been tried, and volatility wasn't calculated. * marks an adsorbed species, (g) a gas and (s) a solid. Formulas show which atoms are joined, and no multiple bonds.", "caveat": "In rev-vdW-DF2's tests of this slab with Cl, CO and an adatom, a finer k-mesh than the energies' moved an energy of adsorption by up to 0.007 eV (0.5%), a wider cell (where the site was the same) by 0.009 eV (0.7%), and more held layers by 0.07 eV (5.0%), where the percentages are of those energies' mean size. The film is taken to be this form of the crystal, though it may grow in another, or be amorphous.", "series": ["Thermal ALD on δ-Ni₂Si(100) with SiH4, in which the metal's precursor changes", "Thermal ALD on δ-Ni₂Si(100) from NiCl2, in which the co-reactant changes", "Thermal ALD from NiCl2 and SiH4, in which the film or its face changes"], "conditions": "NiCl2 at 10 Pa for 2 s, then SiH4 at 100 Pa for 10 s, each followed by 5 s in vacuum. Single NiCl2 units are in equilibrium with larger molecules, which are taken to land as such units with no barrier.", "method": {"slab": "The slab was cut from the crystal at rev-vdW-DF2's lattice (a = 5.016, b = 3.715, c = 7.040 Å), and is 6.9 Å thick, with its lowest 44% of atoms held and Ni outermost. In rev-vdW-DF2 it had the lowest surface energy, by only 1 to 3%, of 57 endings of 9 low-index faces that aren't polar, each in its smallest cell, at chemical potentials midway between those of the film's equilibria with its two neighbouring solids.", "dft": "Plane-wave PAW DFT in our DFT code. Each adsorbed fragment and each step was calculated alone on a slab about 11 to 14 Å wide. Learned potentials proposed poses and paths, and rev-vdW-DF2 gave the structures and the adsorbates' harmonic vibrations. r²SCAN+rVV10, optB88-vdW and RPBE are single points on those. optB88-vdW is close kin to rev-vdW-DF2, so their agreement shows little. RPBE has no dispersion, and can leave a molecule unbound on those structures, which acts as a false barrier to its landing, so its kinetics means little for bulky precursors.", "network": "The steps were listed by rule: the loss of each ligand, the scissions of small fragments, chosen transfers of H and of ligands, and the ways to volatile products. A step outside that list may be faster. A metal complex or silane that any of our cycles doses is taken only in the pose in which it lands, even where a step makes it on the face. Some have a form that is lower by 0.2 to about 2 eV, so such a step can be far too slow.", "rates": "Harmonic transition-state theory, on the adsorbates' own modes less a saddle's lowest, with those under 50 cm⁻¹ raised to that, and ideal gases with their full entropy. There's no tunnelling, and equivalent paths count once. Diffusion and a molecule's landing in its adsorbed state are assumed to have no barrier. An atom joins or leaves a solid, with no barrier, as a bare adatom. On a flat face a lone one usually lies well above the solid, so the last ligand may leave more easily at a real step or island. A metal atom can also do so with one of the face's O, as at a kink, and in a further run with one halogen. Either can give etching, which may or may not be real. Where DFT's layers of a compound film's own elements, or of Al or Zn, gather into islands, atoms also pass straight between those and the solids, which can speed etching as well as growth, though a step's values are a lone adatom's. Other atoms first have to leave theirs.", "simulation": "Our own mean-field rate equations, with 15 sites a nm² and nothing fitted to measurements, ran from the clean face for up to 100 cycles. Residues can go on building up for thousands, so even a growth that isn't marked as still changing may later fall, or stop. By-products never return, one with a metal, Si or B but no C or H leaves no faster than its vapour pressure in that functional allows (where it isn't also a reactant, and the calculated solids and 100 Pa of O2 can make it up; RPBE's is often many powers of ten above the others', and can give false etching), and the face keeps its structure. In a cycle, residues stay on top and block the face, and a solid that their chemical potentials favour is only noted. The precursor was also run by itself, on the steps that all its cycles on this face share, and once more with its metal's carbides, nitrides, oxides and phosphides free to grow and one atomic layer of the film within reach. Any carbon of its own can also become graphite, with no barrier, in a third such run, and in no other. In those three its own O, and its N except on a nitride, are crowded as its other fragments are. No other solid has a surface of its own, so the model can miss the growth of an oxide that ends a real window. The cycles ended sooner only where they repeated exactly, or were very slow to integrate. Any others are marked as still changing if their deposit varied by over 5% plus 0.005 atoms a nm² in the last 30, unless they swing. A swing's mean can depend on the time steps. The metal and each calculated compound of the film's two elements can grow, with no barrier to nucleation or to mixing, though a bare metal atom reaches a compound only through its pure solid, and one atomic layer of the earlier film can react in each cycle, or in the whole of a reactant's run by itself. Many windows rest on that depth. Si or B that nothing takes up stays adsorbed, so its dose limits itself by assumption. Bare foreign adatoms that are under 1e-20 a site name no solid, unless the face also holds islands of them, or bare carbon chains.", "crowding": "A fragment's binding weakens as in DFT's layers of it, or of one with the same two or more atoms other than H, and steeply beyond the densest, which a small cell can make too sharp for a large ligand. Any other, and NH3, is raised by the layer's spreading pressure times its van der Waals footprint, and if it's volatile by at most its binding. Any attraction in DFT's layers is left out, unless single atoms gather into islands. A gas with a calculated vapour pressure counts as volatile above 1e-4 Pa, a sharp switch that can itself start or stop the growth. Only this cycle's own layers lend their curves, so another cycle on this face may crowd the same fragment differently. A molecule that may lie on top of the layer takes almost no room, so one that evaporates slowly can pile up past a layer. A metal complex's saddle is raised as its reactants are, and any other by the mean of its two sides. There are no hydrogen bonds between unlike species, so NH3 and H2O are hindered too much. In 5678 of our rev-vdW-DF2 calculations of a fragment or a saddle in a layer of another, made after this rule was chosen, the mean rise was 0.52 eV, and 0.80 eV by this rule, whose mean error was 0.50 eV (77% of the rises' mean size). 40% of those layers were of O, CO, Cl or F, and 75% on pure metals. A full layer can jam, since a step's products need their whole size in it, which can give a false lack of growth. Growth can be very sensitive to those sizes: making one residue 7% smaller cut one cycle's a hundredfold, and giving fragments that differ only in H their own sizes, in place of one, moved some onsets by over 200 K, in several functionals alike. The model also assumes that H crowds only H, that bare metal atoms crowd only each other, that a co-reactant's own O, N, halogen, Si, B, Al or Zn species crowd only each other (but for O beside a halide or oxide precursor), and that all the rest crowd each other. In DFT's layers those groups do crowd each other. The assumption stands in for a real layer's defects and for reactions on top of it, so the groups' amounts can add up to more than a real face holds. One further run has a single group."}, "checks_against_measurements": ["This model missed our pass mark against published processes (70% of each outcome right, and temperatures within 50 K, better than guessing their median and 75% in order). So did an earlier version, whose cases guided its changes. It ran at its own doses, on flat faces, and is fitted to no case, but wasn't built blind to any. Growth counted, self-limited or not, at any temperature that the paper tried, unless one foreign solid stayed favoured. The figures are rev-vdW-DF2's. Its new cases are too few for a pass. Of 6 processes that grew the metal, it grew it in 3, but all of those are just old cases with one more dose. In 6 that grew an oxide or a nitride, it grew no metal, but nothing else either. For 7 precursors, its temperatures of decomposition were a mean 219 K from the published ones (42% of the absolute temperature; +162 K with its sign), or 120 K (23%; +40 K) if their carbon can become graphite, against 85 K for guessing their median. Many of the published ones are only upper bounds, and one is disputed. On the old cases, which are no test of the changes, it grew the metal in 19 of the 24 that did (RPBE in 4, and rev-vdW-DF2 in 2 if every adsorbate crowds every other), and wrongly in 3 of the 11 that didn't. It was off by 78 K (16%; +58 K) in 18 lowest reported temperatures of growth, against 47 K for guessing, and by 267 K (50%; +255 K) in 8 of decomposition, or 126 K (24%; +37 K) with graphite, against 86 K. Temperatures outside 50 to 650 °C count as those ends, and without graphite 9 of the 15 precursors didn't decompose below 650 °C. Most of the processes that grew the metal burn the ligands of Ru, Rh or Ir, and none confirms the model's growth from a chloride, or of a silicide or an aluminide.", "Against the tabulated enthalpies of 26 whole reactions of 12 precursors (halides, carbonyls and RuO₄), for each molecule of precursor, the mean absolute error was 1.57 eV (47% of the mean size) in rev-vdW-DF2, 1.59 (47%) in r²SCAN+rVV10, 1.94 (57%) in optB88-vdW and 1.76 (52%) in RPBE. Every one was too far uphill in every method, so the methods' spread doesn't show this error. VASP repeated three of them in all but RPBE, and was a further 0.05 to 0.36 eV uphill (2% to 13% of the error). In rev-vdW-DF2, 93 differences between them of over 0.3 eV (5.1 on average) were 15% off, and 95% had the right sign. So rev-vdW-DF2 missed our pass mark (0.5 eV and 15%). For 3 that burn two precursors' ligands, the mean absolute error was 5.53 eV (8.9% of the mean size) in rev-vdW-DF2, 4.46 (7.1%) in r²SCAN+rVV10, 5.67 (9.1%) in optB88-vdW and 4.88 (7.8%) in RPBE. So rev-vdW-DF2 missed our pass mark (the same).", "Against 15 barriers of small molecules on Ru, Rh, Ir and NiAl, derived from measurements (three are those of functionals that match molecular beams, one of them RPBE), the mean absolute error was 0.41 eV (46% of the mean size) in rev-vdW-DF2, 0.50 (55%) in r²SCAN+rVV10, 0.35 (39%) in optB88-vdW and 0.16 (18%) in RPBE. On average rev-vdW-DF2 put the 7 from the gas 0.56 eV (77%) too low, the 5 splittings on the surface 0.29 eV (31%) too low and the 3 recombinations 0.28 eV (22%) too high. In rev-vdW-DF2, 29 differences between them of over 0.2 eV (0.87 on average) were 58% off, and 86% had the right sign. So rev-vdW-DF2 missed our pass mark (0.2 eV and 25%, with differences under 50% off and 85% right in sign). RPBE met it. Trends between faces are barely tested. No measured case had a halogen, a precursor or a large ligand, or was on Mo or a silicide.", "Against 9 binding energies of H, O and small molecules on Ru, Rh and Ir, derived from measurements, the mean absolute error was 0.33 eV (29% of the mean size) in rev-vdW-DF2, 0.49 (43%) in r²SCAN+rVV10, 0.33 (29%) in optB88-vdW and 0.29 (25%) in RPBE. In rev-vdW-DF2, all of them were too strong. RPBE's error is mostly that of NH₃ and two alkanes, which it binds too weakly or not at all. In rev-vdW-DF2, 7 differences between them of over 0.2 eV (0.61 on average) were 25% off, and 100% had the right sign. So rev-vdW-DF2 missed our pass mark (0.2 eV and 25%, with differences under 50% off and 85% right in sign). Trends between faces are barely tested. No measured case had a halogen, a precursor or a large ligand, or was on Mo or a compound."], "this_network": {"fragments": 23, "steps": {"with a saddle": 30, "dropped, since a fragment of theirs falls apart by itself": 1}, "layers": 7}, "how_steps_are_given": "Each functional's list is the reaction energy and the barrier (electronic, in eV), and log10 of the rate constant per second at 200, 300 and 400 °C. All are for the bare face, and count from reactants that lie apart, so crowding changes them. A rate is the constant times each reactant's coverage, and a landing's is for one site at its dose's pressure. The bonds and the prefactor are rev-vdW-DF2's, and the prefactor goes with the electronic barrier at 300 °C. The lists of fastest steps rank only scissions, chosen transfers and desorption, and not additions or most other reverse steps, which may be faster.", "cycle": {"simulation": "rev-vdW-DF2's at 100 °C", "outcome": "self-limited growth, off the film's composition; a dose converts or removes nearly all of the main solid within reach, so the amounts may depend on that assumed depth", "its last cycle's balance for each Ni atom, to two figures, without traces but with side reactions, which an endless supply of gas can make huge": "0.5 [NiCl2]2(g) + 3 SiH4(g) → NiSi2(s) + 0.9 SiCl2(g) + 5.9 H2(g)", "doubt": "For its gases to leave at 100 °C, the model's crowding has to weaken their binding: SiCl2's by at least 1.3 eV. On a real face they may stay, or react in another way.", "route": "One closed route along that cycle's net flows, for one unit of NiSi2. Others run beside it, so its net reaction needn't be the balance.", "net": {"reaction": "1/2 [NiCl2]2(g) + 3 SiH4(g) → NiSi2(s) + SiCl2(g) + 6 H2(g)", "electronic energy, and free energy at 200, 300 and 400 °C with each gas at 1 bar, in eV": {"rev-vdW-DF2": [-2.52, -4.42, -4.76, -5.13], "r²SCAN+rVV10": [-1.87, -3.76, -4.1, -4.47], "optB88-vdW": [-2.11, -4.01, -4.35, -4.72], "RPBE": [-1.67, -3.56, -3.91, -4.27]}, "agreement": "The functionals agree on the sign at 300 °C, where they differ by up to 0.85 eV, or 20% of its mean size.", "by_other_methods": {"about": "Enthalpy at 298 K, partly from measurement. The gases and the solid's free atoms are in each method, in Gaussians, with rev-vdW-DF2's vibrations. The atoms condense by their elements' measured enthalpies of sublimation (CRC Handbook, 2000), and a compound forms from its elements in rev-vdW-DF2. It has no spin–orbit coupling, whose lowering of a heavy atom would put deposition further downhill. No rate or simulation uses it. Against the tabulated enthalpies of 12 reductions of gaseous halides and oxides by H₂, the mean absolute error was 0.46 eV (20% of the mean size) in ωB97M-V, 0.55 (23%) in ωB97M(2) and 0.35 (15%) in CCSD(T). So ωB97M-V missed our pass mark (0.5 eV and 15%). On the 26 reactions by which the slabs' methods were checked, the mean absolute error was 0.72 eV (21% of the mean size) in ωB97M-V, 0.85 (25%) in ωB97M(2) and 0.32 (9.4%) in CCSD(T). On the 3 that burn ligands, the mean absolute error was 1.68 eV (2.7% of the mean size) in ωB97M-V, 1.68 (2.7%) in ωB97M(2) and 0.32 (2.1%) in CCSD(T) (on the 1 that gave a value). No scored case had Rh or Ir. The double hybrid ωB97M(2) can break down on Ni and Co complexes: it gives 4.0 eV for Ni(CO)4 → Ni + 4 CO, over twice CCSD(T)'s 1.9. No scored case had Co.", "enthalpy_at_25_°C_eV": {"ωB97M-V": -2.06, "ωB97M(2)": -1.82}}}, "doses": [{"dose": "NiCl2", "sum": "1/2 [NiCl2]2(g) + 3/2 Si* → 1/2 Ni2Si(s) + SiCl2(g)", "steps": [{"step": "[NiCl2]2(g) → 2 NiCl2*", "times": "1/2", "rev-vdW-DF2": [-6.69, 0.0, 3.5, 2.4, 1.1], "r²SCAN+rVV10": [0.0], "optB88-vdW": [-6.52, 0.0, 3.4, 2.2, 0.9], "RPBE": [-4.82, 0.0, 0.0, -1.1, -2.0]}, {"step": "NiCl2* + Si* → NiCl* + SiCl*", "note": "Its top is the highest of several saddles.", "rev-vdW-DF2": [0.03, 0.25, 10.1, 10.5, 10.9], "r²SCAN+rVV10": [0.01, 0.23, 10.2, 10.6, 10.9], "optB88-vdW": [0.05, 0.25, 10.0, 10.5, 10.8], "RPBE": [-0.15, 0.32, 9.3, 9.9, 10.3], "bonds_at_the_saddle": "Ni–Cl 2.33 Å, Cl–Si 2.99 Å", "log10_prefactor": 12.7}, {"step": "NiCl* → Ni* + Cl*", "rev-vdW-DF2": [0.12, 0.25, 9.9, 10.3, 10.7], "r²SCAN+rVV10": [0.23, 0.35, 8.9, 9.5, 10.0], "optB88-vdW": [0.05, 0.2, 10.4, 10.8, 11.1], "RPBE": [0.07, 0.21, 10.3, 10.7, 11.0], "bonds_at_the_saddle": "Ni–Cl 3.02 Å", "log10_prefactor": 12.6}, {"step": "SiCl* + Cl* → SiCl2*", "rev-vdW-DF2": [0.13, 0.24, 9.9, 10.3, 10.6], "r²SCAN+rVV10": [0.01, 0.18, 10.5, 10.8, 11.1], "optB88-vdW": [0.16, 0.25, 9.8, 10.2, 10.5], "RPBE": [0.35, 0.44, 7.7, 8.5, 9.1], "bonds_at_the_saddle": "Si–Cl 2.75 Å", "log10_prefactor": 12.4}, {"step": "SiCl2* → SiCl2(g)", "rev-vdW-DF2": [-10.8, -5.9, -2.6], "r²SCAN+rVV10": [3.21, 3.21, -16.2, -10.5, -6.4], "optB88-vdW": [2.56, 2.56, -9.3, -4.7, -1.5], "RPBE": [1.88, 1.88, -2.0, 1.3], "log10_prefactor": 17.8}, {"step": "Ni* → Ni(s)", "reaction_energy_eV": {"rev-vdW-DF2": -0.06, "r²SCAN+rVV10": -0.2, "optB88-vdW": -0.02, "RPBE": 0.08}}, {"step": "1/2 Ni(s) + Si* → 1/2 NiSi2(s)", "times": "2", "reaction_energy_eV": {"rev-vdW-DF2": -0.05, "r²SCAN+rVV10": -0.16, "optB88-vdW": -0.03, "RPBE": 0.04}}, {"step": "2/3 NiSi2(s) → 1/3 Ni2Si(s) + Si*", "times": "3/2", "reaction_energy_eV": {"rev-vdW-DF2": -0.32, "r²SCAN+rVV10": -0.2, "optB88-vdW": -0.32, "RPBE": -0.39}}]}, {"dose": "SiH4", "sum": "1/2 Ni2Si(s) + 3 SiH4(g) → NiSi2(s) + 6 H2(g) + 3/2 Si*", "steps": [{"step": "SiH4(g) → SiH4*", "times": "3", "rev-vdW-DF2": [-1.7, 0.0, 5.2, 5.1, 5.1], "r²SCAN+rVV10": [-2.01, 0.0, 5.2, 5.1, 5.1], "optB88-vdW": [-1.55, 0.0, 5.2, 5.1, 5.1], "RPBE": [-1.1, 0.0, 5.2, 5.1, 5.1]}, {"step": "SiH4* → SiH3* + H*", "times": "3", "rev-vdW-DF2": [-0.44, 0.1, 12.1, 12.2, 12.3], "r²SCAN+rVV10": [-0.53, 0.15, 11.6, 11.8, 12.0], "optB88-vdW": [-0.3, 0.09, 12.2, 12.3, 12.4], "RPBE": [-0.38, 0.02, 13.0, 13.0, 13.0], "bonds_at_the_saddle": "Si–H 2.10 Å", "log10_prefactor": 13.1}, {"step": "SiH3* → SiH2* + H*", "times": "3", "rev-vdW-DF2": [0.37, 0.37, 9.9, 10.5, 11.0], "r²SCAN+rVV10": [0.43, 0.43, 9.4, 10.1, 10.7], "optB88-vdW": [0.39, 0.41, 9.6, 10.3, 10.8], "RPBE": [0.35, 0.37, 9.9, 10.5, 11.0], "bonds_at_the_saddle": "Si–H 2.37 Å", "log10_prefactor": 13.8}, {"step": "SiH2* → SiH* + H*", "times": "3", "rev-vdW-DF2": [0.03, 0.34, 10.3, 10.8, 11.2], "r²SCAN+rVV10": [0.02, 0.41, 9.5, 10.2, 10.7], "optB88-vdW": [0.06, 0.37, 9.9, 10.5, 10.9], "RPBE": [-0.06, 0.3, 10.6, 11.1, 11.5], "bonds_at_the_saddle": "Si–H 2.30 Å", "log10_prefactor": 13.8}, {"step": "SiH* → Si* + H*", "times": "3", "rev-vdW-DF2": [-0.02, 0.22, 11.4, 11.7, 12.0], "r²SCAN+rVV10": [0.17, 0.29, 10.7, 11.1, 11.5], "optB88-vdW": [0.01, 0.29, 10.7, 11.2, 11.5], "RPBE": [-0.05, 0.37, 9.9, 10.5, 10.9], "bonds_at_the_saddle": "Si–H 1.91 Å", "log10_prefactor": 13.7}, {"step": "1/3 Ni2Si(s) + Si* → 2/3 NiSi2(s)", "times": "3/2", "reaction_energy_eV": {"rev-vdW-DF2": 0.32, "r²SCAN+rVV10": 0.2, "optB88-vdW": 0.32, "RPBE": 0.39}}, {"step": "2 H* → H2*", "times": "6", "rev-vdW-DF2": [-0.04, 0.4, 9.3, 10.1, 10.7], "r²SCAN+rVV10": [-0.05, 0.37, 9.7, 10.4, 10.9], "optB88-vdW": [-0.09, 0.4, 9.4, 10.2, 10.7], "RPBE": [-0.01, 0.47, 8.7, 9.6, 10.2], "bonds_at_the_saddle": "H–H 1.59 Å", "log10_prefactor": 13.7}, {"step": "H2* → H2(g)", "times": "6", "rev-vdW-DF2": [0.58, 0.58, 9.0, 9.9, 10.6], "r²SCAN+rVV10": [0.73, 0.73, 7.4, 8.6, 9.5], "optB88-vdW": [0.52, 0.52, 9.7, 10.5, 11.1], "RPBE": [0.37, 0.37, 11.2, 11.7, 12.1], "log10_prefactor": 15.0}]}]}, "competing_reactions": {"fastest_steps_of_each_reactant_and_ligand": {"NiCl2*": [{"step": "NiCl2* → NiCl* + Cl*", "rev-vdW-DF2": [-0.18, 0.22, 10.5, 10.9, 11.2], "r²SCAN+rVV10": [-0.25, 0.22, 10.4, 10.8, 11.1], "optB88-vdW": [-0.13, 0.24, 10.2, 10.7, 11.0], "RPBE": [-0.12, 0.22, 10.4, 10.8, 11.1], "bonds_at_the_saddle": "Ni–Cl 2.87 Å", "log10_prefactor": 12.8}, {"step": "NiCl2* + Si* → NiCl* + SiCl*", "values": "as above"}, {"step": "NiCl2* + SiH3* → NiCl* + SiH3Cl*", "note": "In DFT further bonds parted beyond its top.", "rev-vdW-DF2": [0.38, 1.07, 1.6, 3.7, 5.1], "r²SCAN+rVV10": [0.45, 1.25, -0.3, 2.0, 3.7], "optB88-vdW": [0.33, 0.92, 3.2, 5.0, 6.2], "RPBE": [0.31, 0.96, 4.6, 5.9], "bonds_at_the_saddle": "Ni–Cl 2.94 Å, Cl–Si 2.52 Å", "log10_prefactor": 13.0}, {"step": "NiCl2* → NiCl2(g)", "rev-vdW-DF2": [3.88, 3.88, -23.6, -16.5, -11.6], "r²SCAN+rVV10": [3.69, 3.69, -21.6, -14.9, -10.2], "optB88-vdW": [3.79, 3.79, -22.5, -15.7, -10.9], "RPBE": [2.74, 2.74, -11.5, -6.5, -3.1], "log10_prefactor": 17.6}], "SiH4*": [{"step": "SiH4* → SiH3* + H*", "values": "as above"}, {"step": "SiH4* + Cl* → SiH3* + HCl*", "rev-vdW-DF2": [0.63, 1.02, 2.9, 4.7, 6.0], "r²SCAN+rVV10": [0.63, 1.17, 1.3, 3.3, 4.8], "optB88-vdW": [0.73, 1.04, 4.5, 5.8], "RPBE": [0.56, 1.01, 3.0, 4.8, 6.0], "bonds_at_the_saddle": "Si–H 3.00 Å, H–Cl 1.44 Å", "log10_prefactor": 13.6}, {"step": "SiH4* → SiH4(g)", "rev-vdW-DF2": [1.7, 1.7, -2.0, 1.0, 3.2], "r²SCAN+rVV10": [2.01, 2.01, -5.3, -1.7, 0.8], "optB88-vdW": [1.55, 1.55, -0.4, 2.4, 4.3], "RPBE": [1.1, 1.1, 4.4, 6.3, 7.6], "log10_prefactor": 16.0}]}, "the_precursor_alone": {"about": "One dose and purge of the precursor on the clean face at 400 °C, in rev-vdW-DF2's simulation.", "gases_given_off_less_taken_up_per_nm2": {"NiCl2(g)": -29, "Cl2(g)": 16, "SiCl4(g)": 5.0, "[NiCl2]2(g)": -0.12}, "left_on_each_nm2": {"Ni*": 3.8, "NiCl2*": 3.4, "Cl*": 0.57, "NiCl*": 0.13}, "doubt": "For its gases to leave at 400 °C, the model's crowding has to weaken their binding: Cl2's by at least 2.0 eV. On a real face they may stay, or react in another way.", "one_of_its_routes": "NiCl2(g) → Ni(s) + Cl2(g)", "steps": [{"step": "NiCl2(g) → NiCl2*", "rev-vdW-DF2": [-3.88, 0.0, 3.4, 3.8, 3.8], "r²SCAN+rVV10": [-3.69, 0.0, 3.2, 3.8, 3.8], "optB88-vdW": [-3.79, 0.0, 3.5, 3.8, 3.8], "RPBE": [-2.74, 0.0, 3.9, 3.8, 3.8]}, {"step": "NiCl2* → NiCl* + Cl*", "values": "as above"}, {"step": "NiCl* → Ni* + Cl*", "values": "as above"}, {"step": "2 Cl* → Cl2(g)", "note": "No minimum was found for Cl2*, whose pieces stand for it.", "rev-vdW-DF2": [4.29, 4.29, -29.4, -21.6, -16.1], "r²SCAN+rVV10": [4.76, 4.76, -34.3, -25.7, -19.6], "optB88-vdW": [4.29, 4.29, -29.3, -21.5, -16.0], "RPBE": [3.57, 3.57, -21.7, -15.2, -10.7], "log10_prefactor": 16.2}, {"step": "Ni* → Ni(s)", "values": "as above"}]}, "by_thermodynamics": {"about": "Each reactant's most favourable overall reaction by itself or with the film, whatever its rate, among the calculated solids and this network's gases, by rev-vdW-DF2's free energy at 300 °C.", "NiCl2": {"reaction": "55/14 Ni2Si(s) + NiCl2(g) → 2/7 Ni31Si12(s) + 1/2 SiCl4(g)", "electronic energy, and free energy at 200, 300 and 400 °C with each gas at 1 bar, in eV": {"rev-vdW-DF2": [-2.46, -1.95, -1.85, -1.75], "r²SCAN+rVV10": [-2.12, -1.62, -1.51, -1.41], "optB88-vdW": [-2.48, -1.97, -1.86, -1.76], "RPBE": [-1.92, -1.41, -1.31, -1.21]}, "agreement": "The functionals agree on the sign at 300 °C, where they differ by up to 0.55 eV, or 34% of its mean size."}, "SiH4": {"reaction": "Ni2Si(s) + SiH4(g) → 2 NiSi(s) + 2 H2(g)", "electronic energy, and free energy at 200, 300 and 400 °C with each gas at 1 bar, in eV": {"rev-vdW-DF2": [-0.6, -1.09, -1.18, -1.27], "r²SCAN+rVV10": [-0.51, -1.0, -1.09, -1.19], "optB88-vdW": [-0.48, -0.97, -1.06, -1.16], "RPBE": [-0.32, -0.81, -0.9, -0.99]}, "agreement": "The functionals agree on the sign at 300 °C, where they differ by up to 0.28 eV, or 26% of its mean size."}}, "decomposition_in_the_gas": {"method": "Single points in Gaussian bases in our DFT code, on PBE0-D3(BJ) structures, for the single steps that a search with the learned potential OrbMol-v2 found likeliest. Saddles have transition-state theory's rates, and bonds that break without one a ceiling, from rejoining at every collision. The rates are for 10 Pa of the vapour in 100 Pa of N2, and are forward ones alone, so less is lost where the products rejoin. Surfaces, chains and routes of several steps aren't counted, and can be far faster. Against 5 measured rates of silanes' and aluminium alkyls' eliminations at high pressure, the rates were off by a mean factor of 18.1 in ωB97M-V, 19.8 in PBE0-D3(BJ) and 86.0 in r²SCAN-D4. As free-energy barriers, in ωB97M-V, 8 differences between them of over 0.2 eV (0.68 on average) were 29% off, and 100% had the right sign. So ωB97M-V missed our pass mark (tenfold, with differences under 50% off and 85% right in sign). No transition metal's rate was checked, nor the slowing at low pressure. These rates aren't in the simulation.", "NiCl2": {"fastest_at_400_°C": "NiCl2 → NiCl + Cl", "doubts": ["These are the rates of the route through single NiCl2 alone, and neither the vapour's rate nor a ceiling on it: at 300 °C it's mostly oligomers, which may decompose far faster by themselves."], "log10 of the calculated channels' forward rate per second at 200, 300 and 400 °C": {"ωB97M-V": [-29.8, -21.9, -16.8], "PBE0-D3(BJ)": [-31.4, -23.2, -17.9], "r²SCAN-D4": [-35.1, -26.2, -20.6], "ωB97M(2)": [-28.6, -20.9, -16.0], "CCSD(T)": [-32.5, -24.1, -18.7]}, "notes_on_the_results": {"doubts": ["The splitting of Ni2Cl4 isn't counted as decomposition. In ωB97M-V, under 0.1% of the formula units in 10 Pa are single NiCl2 at 100 °C, and 96.7% at 400 °C. The total lacks their reactions with each other, and the oligomers' own channels."]}}, "SiH4": {"fastest_at_400_°C": "SiH4 → SiH2 + H2", "doubts": ["This molecule is one of the check's. At 837 °C and high pressure, ωB97M-V's rate for single molecules is 7.4 times too slow."], "log10 of the calculated channels' forward rate per second at 200, 300 and 400 °C": {"ωB97M-V": [-13.9, -9.4, -6.3], "PBE0-D3(BJ)": [-14.8, -10.2, -6.9], "r²SCAN-D4": [-15.2, -10.5, -7.2], "ωB97M(2)": [-14.9, -10.2, -7.0], "CCSD(T)": [-14.4, -9.8, -6.7]}}}}, "simulated_growth": {"about": "Simulated every 25 °C. Growth is the metal's atoms a nm² in the last cycle, and counts from 0.15. It's unlimited, as in chemical vapour deposition, if it's over 30 or if a dose of the precursor by itself still deposits over a quarter as much after 200 to 1,900 s of it, on the shared steps, which lack any traps or routes that this cycle's add. That deposit may then still be changing, by tenfold or more. What one reactant deposits otherwise is named at about that share, and etching is a net loss of the metal. Such rates assume an endless supply of gas. Self-limited growth needn't be saturated, since the cycle may clear the residues that stop a reactant by itself. A window is where growth is self-limited, the metal's share of the deposit is within 9 at.% of the film's, the precursor doesn't go on depositing with its residues, and no foreign solid is named. One is named only if it's favoured at the end of every dose (in unlimited growth, of the precursor's), among the elements and the incomplete set of compounds, nearly all binary, that were calculated. The face also has to hold over one atom a nm² of each of its foreign elements, even if only in whole ligands, so a solid may be favoured within a window too. Of several, the one that gains most for each of its atoms is named, though another may be more stable. All four functionals put every checked deposition from a halide, a carbonyl or RuO4 too far uphill, by about half of its enthalpy's mean size, so a lack of growth, or etching, may be false even where they agree.", "doubt": "For this halide the functionals may err downhill. rev-vdW-DF2's enthalpy of NiCl2(g) → Ni(s) + Cl2(g) at 25 °C is 0.29 eV, 63% under CCSD(T)'s 0.78 (which uses the metal's measured sublimation), and optB88-vdW's is near it. So their growth, above all by the precursor alone, may be false or begin too cold. Any metal from the precursor by itself grows at this compound face's rates, though it would soon cover the face, so such growth may be false. In rev-vdW-DF2 NiCl2's dose is over 10,000 times its vapour pressure at 50 to 275 °C, so it would probably just condense there. The model doesn't let it, so any growth there may be false. Growth counts as self-limited at 450 to 650 °C in RPBE, though it's unlimited at a lower temperature. Only thresholds tell the two apart, so it may still rise in step with the dose. In rev-vdW-DF2 at 50 to 400 °C a dose converts or removes nearly all of the main solid in the one layer within reach, so with a deeper reach it might go on. Near or below the simulated amounts of Cl* and Si*, DFT's layers rebuild the face or react, so their saturation is unsure, and a real face may go on reacting.", "rev-vdW-DF2": {"outcomes": {"50 to 150 °C": "self-limited growth, off the film's composition; a dose converts or removes nearly all of the main solid within reach, so the amounts may depend on that assumed depth", "175 to 300 °C": "unlimited growth, off the film's composition, with solid NiCl2 favoured; a dose converts or removes nearly all of the main solid within reach, so the amounts may depend on that assumed depth", "325 to 650 °C": "unlimited growth, off the film's composition; a dose converts or removes nearly all of the main solid within reach, so the amounts may depend on that assumed depth"}, "°C": [100, 150, 200, 250, 300, 350, 400], "Ni in a cycle": [16, 30, 32, 34, 54, 57, 61], "Si in a cycle": [31, 60, 64, 69, 110, 110, 120], "Ni from the precursor alone": [0, 0.089, 0.76, 3.0, 6.7, 11, 16]}, "r²SCAN+rVV10": {"outcomes": {"50 to 150 °C": "self-limited growth, off the film's composition; a dose converts or removes nearly all of the main solid within reach, so the amounts may depend on that assumed depth", "175 to 300 °C": "unlimited growth, off the film's composition, with solid NiCl2 favoured; a dose converts or removes nearly all of the main solid within reach, so the amounts may depend on that assumed depth", "325 to 650 °C": "unlimited growth, off the film's composition; a dose converts or removes nearly all of the main solid within reach, so the amounts may depend on that assumed depth"}, "°C": [100, 150, 200, 250, 300, 350, 400], "Ni in a cycle": [22, 29, 31, 32, 51, 53, 52], "Si in a cycle": [43, 58, 61, 65, 100, 110, 100], "Ni from the precursor alone": [0, 0, 0.02, 0, 0, 0, 0]}, "optB88-vdW": {"outcomes": {"50 to 175 °C": "self-limited growth, off the film's composition; a dose converts or removes nearly all of the main solid within reach, so the amounts may depend on that assumed depth", "200 to 300 °C": "unlimited growth, off the film's composition, with solid NiCl2 favoured; a dose converts or removes nearly all of the main solid within reach, so the amounts may depend on that assumed depth", "325 to 650 °C": "unlimited growth, off the film's composition; a dose converts or removes nearly all of the main solid within reach, so the amounts may depend on that assumed depth"}, "°C": [100, 150, 200, 250, 300, 350, 400], "Ni in a cycle": [19, 29, 30, 43, 46, 46, 47], "Si in a cycle": [38, 59, 60, 85, 92, 93, 94], "Ni from the precursor alone": [0, 0.03, 0.068, 0.3, 0.74, 2.4]}, "RPBE": {"outcomes": {"50 to 300 °C": "self-limited growth, off the film's composition; a dose converts or removes nearly all of the main solid within reach, so the amounts may depend on that assumed depth", "325 to 425 °C": "unlimited growth, off the film's composition; a dose converts or removes nearly all of the main solid within reach, so the amounts may depend on that assumed depth", "450 to 650 °C": "self-limited growth, off the film's composition; a dose converts or removes nearly all of the main solid within reach, so the amounts may depend on that assumed depth"}, "°C": [100, 150, 200, 250, 300, 350, 400], "Ni in a cycle": [22, 24, 25, 25, 29, 40, 34], "Si in a cycle": [44, 47, 50, 50, 58, 81, 69], "Ni from the precursor alone": [0, 0, 0, 0, 0, 0, 0]}, "rev-vdW-DF2, if every adsorbate crowds every other": {"50 to 150 °C": "no growth of Ni2Si, with solid NiCl2 favoured", "175 °C": "unlimited growth, off the film's composition, with solid NiCl2 favoured", "200 to 250 °C": "self-limited growth, off the film's composition; a dose converts or removes nearly all of the main solid within reach, so the amounts may depend on that assumed depth", "275 to 300 °C": "unlimited growth, off the film's composition, with solid NiCl2 favoured; a dose converts or removes nearly all of the main solid within reach, so the amounts may depend on that assumed depth", "325 to 650 °C": "unlimited growth, off the film's composition; a dose converts or removes nearly all of the main solid within reach, so the amounts may depend on that assumed depth"}, "rev-vdW-DF2, if a metal atom can join or leave the film with one halogen, as at a kink": {"50 to 125 °C": "self-limited growth, off the film's composition; a dose converts or removes nearly all of the main solid within reach, so the amounts may depend on that assumed depth", "150 to 300 °C": "unlimited growth, off the film's composition, with solid NiCl2 favoured; a dose converts or removes nearly all of the main solid within reach, so the amounts may depend on that assumed depth", "325 to 650 °C": "unlimited growth, off the film's composition; a dose converts or removes nearly all of the main solid within reach, so the amounts may depend on that assumed depth"}}, "one_simulated_cycle": {"about": "Cycle 4 of rev-vdW-DF2's simulation at 100 °C, on each nm². Only the largest amounts are given.", "doses": [{"dose": "NiCl2", "gases_given_off_less_taken_up": {"SiCl2(g)": 11, "[NiCl2]2(g)": -7.8, "SiCl4(g)": 0.17, "NiCl2(g)": 0.011}, "left_after_its_purge": {"Cl*": 7.0, "SiCl3*": 1.9, "SiCl*": 1.2, "SiCl2*": 1.1}, "change_in_solids": {"Ni2Si(s)": 10, "NiSi2(s)": -5.0, "Ni3Si2(s)": 0.023}}, {"dose": "SiH4", "gases_given_off_less_taken_up": {"H2(g)": 92, "SiH4(g)": -46, "SiCl2(g)": 3.2, "SiH2Cl2(g)": 0.69, "SiHCl3(g)": 0.34}, "left_after_its_purge": {"Si*": 15, "Cl*": 7.1}, "change_in_solids": {"NiSi2(s)": 20, "Ni2Si(s)": -10, "Ni3Si2(s)": -0.023}}]}, "simulated_window_up_to_400_°C": {"rev-vdW-DF2": "none", "r²SCAN+rVV10": "none", "optB88-vdW": "none", "RPBE": "none", "agreement": "No functional has one.", "rev-vdW-DF2, if every adsorbate crowds every other": "none", "rev-vdW-DF2, if a metal atom can join or leave the film with one halogen, as at a kink": "none", "self-limited growth, without the window's other conditions": {"rev-vdW-DF2": "50 to 150 °C", "r²SCAN+rVV10": "50 to 150 °C", "optB88-vdW": "50 to 175 °C", "RPBE": "50 to 300 °C"}}}